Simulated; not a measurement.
{"formula": "NaSmSe2", "space_group": "R-3m", "property": "point defect", "of": {"defect": "Na vacancy"}, "method": {"name": "HSE06 supercell at one k-point, with the atoms held where r²SCAN+rVV10 left them after a search in PBEsol, and corrected for its size", "program": "VASP 6.6.1, with our DFT code for the band gap and the permittivities, and pydefect 0.10.1 for the correction"}, "notes": ["Charges from +1 to −1 were calculated, in a supercell of 48 atoms whose images lie 11.1 Å apart. There, at one mean-value k-point, away from Γ, VASP relaxed eight defect structures with PBEsol, and then, with r²SCAN+rVV10, the best at each charge that the defect held. A relaxation stops, often at its first step in the second functional, once it is predicted to gain under 4 meV more in the first or 8 meV in the second, and that gain is counted. One that runs out of steps may have up to 50 meV left. The size correction (after Kumagai and Oba) uses a static permittivity of 9.2 to 16.2 by axis.", "Only the nearest neighbours are listed, so longer bonds may be left out.", "The remaining notes are on the crystal's structure and ground state.", "Sm is calculated as trivalent, with its 4f electrons held in the core, so their moment and levels are left out. Its PAW file is pslibrary's, regenerated with an added f projector that was set by agreement with VASP.", "Sm's empty 4f level may really lie below the conduction band, and narrow the gap.", "The gap in r²SCAN+rVV10 is usually too narrow, unless a real 4f level lies inside it."], "caution": "Some of these results are doubtful; see the notes after them.", "structure": {"cell": {"a": 4.191, "c": 20.617}, "sites": [["Na", "3a", 0, 0, 0], ["Sm", "3b", 0, 0, 0.5], ["Se", "6c", 0, 0, 0.2458]], "relaxed_in": "r²SCAN+rVV10", "starting_structure": "a calculated one from the Materials Project"}, "values": {"host_band_gap_eV": 2.54, "stable_charges": [1, -1], "further_charges_may_be_stable": true, "transition_levels": [{"charges": "+1/-1", "above_valence_band_eV": 0.12, "below_conduction_band_eV": 2.42}]}, "ground_state": {"method": "r²SCAN+rVV10", "program": "our DFT code", "energy_above_hull_meV_per_atom": 0, "magnetic_order_without_4f_moments": "none"}, "notes_on_the_results": {"notes": ["VASP then ran HSE06 on three of the defect's structures and on the perfect cell, with the atoms held. Those are the states that were stable in r²SCAN or might become so, and the hybrid hasn't tested any other charge. The valence-band top is the perfect cell's highest level, moved by r²SCAN's step from its k-point to the true top, and the gap of 2.5 eV is HSE06's by our DFT code. The 4f electrons of Sm are held in the core, so any band edge, level or trapping that they would bring is left out.", "As the Fermi level rises through the gap, the defect's charge goes from +1 to −1. (+1/−1) lies 0.12 eV above the valence-band top and 2.42 eV below the conduction-band bottom. It takes more than one electron at once, but there the charge 0 lies 0.06 eV higher by a hydrogen-like estimate, so near that a negative U isn't shown.", "Counting from the valence-band top, the study from r²SCAN+rVV10's energies, in the same gap, has (0/−1) shallow, about 0.059 eV from the valence-band top by a hydrogen-like model.", "At a charge of −1, its 6 nearest Se (at first 3.02 Å away) move about 0.05 Å outwards. At a charge of +1, one Se atom nearby moves 1.0 Å towards the site, and then has 1 Se at 2.42 Å and 1 Sm at 2.93 Å, while one other Se atom moves 0.9 Å towards the site.", "In HSE06 some of the charge is in a band at a charge of 0, so that state is left out.", "These further numbers aren't settled. A state at a charge of 0 isn't counted, since some of the charge is in a band. If it is counted, then by HSE06's own states, at +1, 0 and −1, (+1/0) lies 0.03 eV above the valence-band top, and (0/−1) lies 0.21 eV above the valence-band top. The energy of so spread a hole depends on the cell. At its one k-point, the perfect crystal's highest filled level lies 0.06 eV below the valence-band top, and the hole gains up to 0.10 eV by exchange with itself.", "The study in r²SCAN has these doubts, which the hybrid hasn't tested. With the Fermi level at the valence-band top, Sm on Na's site and a distant vacancy of Sm together cost 1.6 eV less, so there this vacancy may turn into such a pair.", "A charge of 0 came out stable in r²SCAN, and here its energy is only an estimate, so the level that skips it may be false.", "HSE06 often makes so wide a gap too narrow, by a few tenths of an eV or, in the widest, by over 2 eV, so levels may lie further from one edge or both than is given, and one just inside the true gap may be missed.", "The remaining notes are on the crystal's structure and ground state.", "An estimate puts this formula's other structure higher. It rests on a stored DFT result in VASP's r²SCAN+rVV10, shifted by a fit to the scale of our DFT code's r²SCAN+rVV10. Only the shift depends on a structure that a learned potential relaxed."], "on_the_method": {"known_error": "This sort of defect wasn't checked systematically, but donors' levels deeper than 0.1 eV were 0.3 eV from measured ones on average, and anion vacancies' 0.5 eV."}}, "run_times": {"this_property": ["Our DFT code, r²SCAN single point, 2 runs (4 atoms): 6 s (108 k-points) and 8 s (392 k-points) on 4 vCPUs (AMD EPYC).", "Our DFT code, r²SCAN single point with band energies, 3 runs (4 atoms): from 5 s (196 k-points, bands at 4 k-points) to 9 s (108 k-points, bands at 68 k-points) on 4 vCPUs (AMD EPYC), summing to 20 s.", "Our DFT code, HSE06 single point with band energies (4 atoms, 108 k-points, bands at 1 k-point): 18 s on 16 vCPUs (AMD EPYC).", "Our DFT code, r²SCAN DFPT Γ-point phonons, permittivity and Born charges with their ground state (4 atoms, 196 k-points, 256-point k-mesh for the field's response in a reduced basis, 1,944-point k-mesh for the sum of the electric susceptibility): 4.8 min on 4 vCPUs (AMD EPYC).", "pydefect, finite-size charge corrections, 13 runs: 2 to 3 s each on 4 vCPUs (AMD EPYC), summing to 32 s.", "Its runs, timed or not, include those on the perfect crystal, and the semilocal search for the defect's structures."]}}